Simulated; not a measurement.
{"formula": "AgAsOF4", "space_group": "P2_1/c", "property": "relaxed structure and formation energy", "method": {"name": "r²SCAN", "program": "dft", "known_error": "On oxides and halides in our tests, it missed measured formation enthalpies by 0.07 eV per atom and volumes by 1% on average. Its competing phases and elements may have used any of our builds. Put on one zero, their energies agreed within 0.13 meV per atom in nine of ten, but about one magnetic run in fifty ended in another state."}, "notes": ["A learned potential took the relaxation's first steps, and DFT finished it. No distortion of lower symmetry was looked for, except any that an order of spins or orbitals brings, so the crystal may be unstable against one.", "The hull is built from a list of measured and predicted phases of these elements, in the same method. Most of those were relaxed by a learned potential and then loosely by DFT, which in a few left the potential's cell as it was.", "In our tests the cohesive energies of 22 transition metals missed by 0.4 eV per atom on average, and a compound carries its elements' errors in proportion.", "A label such as F1 counts that element's sites, in the structure's order.", "The formation energy is relative to fcc Ag, black As (not its usual form), O₂ molecules and F₂ molecules.", "Our list of phases has no other structure of this formula, so none was compared.", "r²SCAN puts Cu's and Ag's filled d levels too high, so such a compound's gap is typically 1 to 2 eV too narrow, and can close."], "structure": {"cell": {"a": 4.94, "b": 6.073, "c": 12.44, "beta": 102.05}, "sites": [["Ag", "4e", 0.121, 0.1441, 0.1387], ["As", "4e", 0.4553, 0.1316, 0.4097], ["O", "4e", 0.3458, 0.1105, 0.5393], ["F", "4e", 0.1716, 0.5262, 0.837], ["F", "4e", 0.2499, 0.1363, 0.8694], ["F", "4e", 0.2693, 0.6861, 0.5356], ["F", "4e", 0.423, 0.6345, 0.2121]], "relaxed_in": "r²SCAN", "before_relaxation": {"source": "a guess, made by putting other elements into another crystal's structure, and relaxing or resizing it with learned potentials", "space_group": "P2_1/c", "cell": {"a": 4.97, "b": 6.035, "c": 12.755, "beta": 103.24}, "sites": [["Ag", "4e", 0.1214, 0.1423, 0.1349], ["As", "4e", 0.4455, 0.1292, 0.4104], ["O", "4e", 0.3509, 0.1123, 0.539], ["F", "4e", 0.1604, 0.5319, 0.8417], ["F", "4e", 0.238, 0.1379, 0.8708], ["F", "4e", 0.2781, 0.6856, 0.5382], ["F", "4e", 0.4461, 0.6291, 0.2106]]}}, "values": {"formation_energy_eV_per_atom": -1.824, "energy_above_hull_meV_per_atom": 0, "cohesive_energy_eV_per_atom": 3.55, "band_gap_eV": 2.19, "gap_is_direct": true, "least_direct_gap_eV": 2.19, "density_g_per_cm3": 5.0, "volume_Å3_per_atom": 13.04, "magnetic_order": "none", "dimensions_of_bonding": 3, "is_polar": false, "nearest_neighbours_Å": {"As–F": 1.74, "As–O": 1.81, "Ag–O": 2.36}, "neighbours": {"Ag": "1 O at 2.36 Å and 6 F at 2.49 to 2.64 Å [1 more F at 3.11 Å]", "As": "4 F (1 at 1.74, 1 at 1.75 and 2 at 1.78 Å) and 2 O at 1.81 Å [AsF₄O₂ octahedron, angles 83 to 94°]", "O": "2 As at 1.81 Å (97° apart) and 1 Ag at 2.36 Å", "F1 and F3": "1 As at 1.78 Å and 2 Ag at 2.52 to 2.64 Å", "F2 and F4": "1 As at 1.74 to 1.75 Å and 1 Ag at 2.49 to 2.60 Å (As–F–Ag 102 to 160°)"}, "shortest_distances_of_other_pairs_Å": {"Ag–Ag": 3.83}, "lowest_mixture_of_other_formulas": [{"formula": "AgAsF6", "space_group": "R-3", "share_of_atoms": 0.762, "formation_energy_eV_per_atom": -2.079, "structure_is_from": "Alexandria"}, {"formula": "AgAsO3", "space_group": "R-3", "share_of_atoms": 0.238, "formation_energy_eV_per_atom": -0.987, "structure_is_from": "the Materials Project"}], "energy_above_that_mixture_meV_per_atom": -5}, "notes_on_the_results": {"notes": ["Through its 1 O and 6 F, Ag shares edges with 1 Ag and 1 As, and corners with 2 Ag and 6 As. Through its 2 O and 4 F, As shares edges with 1 Ag and 1 As, and corners with 6 Ag.", "No moments survive from a start with parallel spins.", "The band gap is direct, at Γ."]}, "run_times": {"relaxation_and_ground_state": ["The learned potential PET-MAD, first guess at the structure, which DFT may not use (28 atoms): 14 s on 4 vCPUs (AMD EPYC).", "r²SCAN single point (28 atoms, 30 k-points, spin-polarised): 10 s on 16 vCPUs (AMD EPYC).", "r²SCAN relaxation, 2 runs (28 atoms): 14 s (112 k-points, 2 steps) and 15 s (30 k-points, 8 steps) on 16 vCPUs (AMD EPYC).", "r²SCAN single point with band energies (28 atoms, 30 k-points, bands at 91 k-points): 20 s on 16 vCPUs (AMD EPYC).", "r²SCAN single point with band energies (28 atoms, 30 k-points, bands at 5 k-points): 15 s on 4 vCPUs (AMD EPYC).", "Together these used 18 vCPU-minutes."]}}